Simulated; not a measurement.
{"material": "amorphous Zn₃₅In₂₆Si₂₆Hf₁₃ oxide", "nominal_atomic_percent": {"Hf": 5.16, "In": 10.32, "O": 60.32, "Si": 10.32, "Zn": 13.89}, "how_its_cells_were_made": "The learned potential PET-MAD-S 1.6 cooled 6 melts of about 97 atoms (starting temperature 3400 to 4300 K) at 76 to 94 K/ps, with its pressure corrected to DFT's, to 45% of their starting temperature, and then to 300 K in a few ps. VASP, in r²SCAN+rVV10 without spin, then relaxed each glass's atoms and volume at 0 K. Springs kept the hot anions from pairing. So fast a quench leaves more disorder than a real glass has, and the composition may really crystallise or unmix.", "cell": "Number 5 of 6. One cell's values scatter about the glass's.", "atoms_in_the_cell": {"Hf": 5, "In": 10, "O": 59, "Si": 10, "Zn": 14}, "structure": {"method": "A learned potential's quench, last relaxed in r²SCAN+rVV10 by our DFT code.", "cubic_cell_side_angstrom": 10.666, "positions_angstrom": {"Hf": [[8.08, 8.63, 7.21], [2.24, 8.93, 5.61], [7.48, 2.83, 0.56], [2.69, 9.33, 8.92], [5.16, 0.1, 6.5]], "In": [[9.82, 3.35, 4.47], [9.13, 0.31, 1.69], [6.54, 9.82, 9.92], [8.78, 5.86, 5.98], [10.6, 3.83, 0.79], [8.19, 6.17, 9.48], [3.66, 8.91, 1.55], [4.93, 6.85, 7.22], [5.87, 3.43, 8.35], [8.03, 1.25, 7.14]], "O": [[8.2, 2.15, 5.07], [3.66, 8.46, 7.36], [4.04, 4.82, 3.27], [6.05, 8.97, 5.72], [9.54, 7.32, 10.54], [7.58, 1.89, 2.52], [9.9, 6.59, 2.85], [6.83, 7.15, 7.9], [7.81, 2.51, 8.95], [10.41, 9.89, 0.45], [2.21, 0.51, 9.79], [7.54, 9.32, 1.09], [3.42, 2.3, 3.62], [4.48, 9.37, 10.2], [8.75, 9.33, 9.06], [4.24, 2.46, 9.68], [0.01, 5.23, 5.12], [2.33, 6.71, 3.82], [5.98, 1.94, 6.91], [3.36, 0.33, 1.69], [8.48, 7.79, 5.32], [2.4, 7.99, 0.25], [0.65, 4.76, 7.45], [3.46, 0.05, 5.54], [3.44, 9.04, 3.71], [6.69, 10.16, 7.88], [7.43, 6.8, 2.46], [8.81, 10.3, 6.17], [6.73, 4.48, 10.13], [9.3, 2.1, 0.51], [8.6, 4.57, 1.52], [2.05, 6.03, 9.22], [8.93, 9.92, 3.44], [0.46, 1.8, 5.09], [1.11, 5.68, 1.01], [0.63, 9.19, 4.61], [6.13, 0.61, 4.45], [0.71, 8.63, 9.1], [2.32, 2.42, 7.85], [1.5, 7.05, 6.43], [2.65, 4.79, 5.58], [6.5, 1.11, 0.1], [0.44, 0.92, 2.42], [9.62, 4.41, 9.55], [0.46, 3.75, 2.87], [4.63, 6.53, 5.17], [5.47, 8.22, 2.27], [1.59, 10.08, 7.17], [4.0, 0.34, 8.17], [9.91, 2.27, 7.61], [3.69, 5.66, 0.56], [8.29, 4.88, 4.12], [4.73, 5.15, 8.35], [6.54, 7.23, 10.63], [8.17, 4.37, 7.31], [5.9, 3.18, 4.07], [4.97, 3.07, 1.58], [1.71, 3.13, 10.6], [9.34, 6.98, 7.74]], "Si": [[1.26, 5.46, 6.15], [2.26, 6.36, 0.12], [3.15, 1.53, 8.88], [4.58, 3.32, 3.15], [9.08, 3.46, 8.35], [6.96, 1.96, 4.02], [8.57, 5.68, 2.71], [3.41, 5.72, 4.45], [10.0, 8.78, 10.01], [6.83, 7.89, 1.44]], "Zn": [[1.35, 0.55, 0.83], [0.95, 5.73, 2.96], [3.77, 0.36, 3.66], [4.71, 1.19, 0.7], [5.14, 8.18, 4.19], [5.27, 5.82, 10.19], [1.0, 1.3, 6.92], [3.42, 3.72, 0.5], [0.55, 6.85, 8.27], [1.53, 2.15, 3.39], [10.23, 0.14, 4.68], [1.73, 4.06, 8.84], [7.47, 9.7, 4.58], [9.84, 8.18, 3.88]]}}, "density": {"method": "The volume that VASP's r²SCAN+rVV10 gave after the learned potential's quench.", "known_error": "It was 4% from the measured density (root mean square) in 45 oxide glasses and dense films.", "g_per_cm3": 5.72}, "thermal_conductivity": {"method": "Calculated by the harmonic theory of Allen and Feldman, in r²SCAN+rVV10 without spin, by our plane-wave PAW DFT code. That relaxed the cell's atoms again at its volume, to 0.003 eV/Å, and found its force constants by perturbation theory, at 500 eV and Γ. They were interpolated to 4×4×4 wavevectors, with the long-ranged forces of the Born charges. A mode's diffusivity sums its couplings to the others by the heat flux, and we gave that sum's delta function a Gaussian's standard deviation of 1.2 meV, which is four spacings of the lower half of the modes. The modes have Bose–Einstein statistics, and the structure is frozen at every temperature. Anharmonicity, the long free paths of sound waves, any electrons' heat and a film's interfaces are left out.", "known_error": "It usually reads low, and it failed its check on films. For about 55 bulk oxide glasses at room temperature, it gave a median 0.8 of the measured value, and 0.65 to 1.1 for eight in ten. About a quarter of those were measured as diffusivities, which we multiplied by our own heat capacities. For 19 oxide and nitride films the median was 0.8 too, but that range was 0.5 to 1.6, and it predicted the changes between one laboratory's films no better than assuming none. In–Zn and In–Ga–Zn oxides read 0.45 to 0.75, and no oxide of Hf or Zr could be checked. Other temperatures are nearly unchecked, and the cold values can be much lower still, as Si₃N₄'s was at 100 K.", "at_300_k_w_per_m_k": 0.691, "along_x_y_and_z_at_300_k_w_per_m_k": [0.655, 0.712, 0.707], "by_temperature_w_per_m_k": {"100 K": 0.39, "150 K": 0.508, "200 K": 0.591, "250 K": 0.649, "300 K": 0.691, "400 K": 0.745, "500 K": 0.776, "600 K": 0.795}}, "dielectric_response": {"method": "Perturbation theory in r²SCAN+rVV10 by our DFT code, on a shifted 2×2×2 mesh, with the ions' part from the harmonic modes at Γ. One soft mode can dominate that part in a cell.", "known_error": "These weren't themselves checked against measurements. In 356 oxide cells both constants were a median 2% above those of a method in VASP, whose static constant erred by about 25% against measured oxides. That one was 1.6 to 1.8 times too high for five of nine films with much La or Zr, and only 0.4 to 0.6 of the four highest measured constants, those of Nb₂O₅, SrTa₂O₆, LaLuO₃ and a bismuth borate.", "electronic_dielectric_constant": 3.63, "static_dielectric_constant": 12.9, "mean_born_charges_e": {"Hf": 4.77, "In": 3.24, "O": -2.01, "Si": 3.27, "Zn": 2.1}}, "run_times": ["r²SCAN+rVV10 relaxation, perturbation theory with a field and Allen–Feldman sums in our DFT code (98 atoms): 608 s on 16 vCPUs (AMD EPYC)."]}